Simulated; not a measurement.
{"material": "amorphous SiO₂/largely crystalline HfO₂ with an oxide layer of 75% V and 25% Mg", "family": "dipole layers between amorphous silica and largely crystalline hafnia", "design": {"dopant": "Mg", "codopant": "V", "share": 75}, "added_cations_1e14_per_cm2": {"Mg": 1.81, "V": 5.44}, "method": "Learned potentials made this structure. NEP89 quenched the two films, and PET-MAD relaxed them, and then, with every mass set to 25 u, melted the middle of the stack at 5000 K, held it at 3200 K for 4.5 ps, cooled it to 1400 K in 9 ps and then to 100 K, and relaxed it. r²SCAN at 500 eV (PAW, Γ point, dipole correction) then relaxed it for up to 12 steps, towards 0.12 eV/Å. Atoms tagged 0 stayed where the potentials put them, and those tagged 2 moved as one body. The undoped stacks' and crystalline oxides' values were calculated beforehand in the DFT code, with the same PAW files. A threshold shift is the vacuum step of a blank, which is the same stack with a layer of HfO₂, less this stack's.", "check_against_measurements": "This method missed its check: for six elements, differences between mean shifts were 0.32 V off, where 0.25 was allowed and predicting no change gives 0.44. That supports a large change's direction, and not its size. The other quantities are unchecked. No measured shift was compared for V.", "limits": "There is no silicon channel, gate metal or fixed charge, and the layer was put at the interface by hand. The potentials have no explicit long-range electrostatics. PET-MAD's energies favour large dipoles more than r²SCAN's do, so it probably exaggerates differences between layers. The slab's free faces can set its gap. The melt's height is fixed by an assumed volume for each oxide, which the added thickness mostly repeats.", "note": "This is one small glass. Its step scatters from glass to glass by 0.6 to 1.2 V, depending on the layer, so only the mean of many is a prediction. A state's shares are as the DFT code divides it among the atoms, and another division would give other shares.", "zero_of_the_shifts": "The blank only adds HfO₂ to HfO₂, which should shift nothing, yet its vacuum step lies 0.26 ± 0.05 V from that of the stack with no layer, for an unknown cause. So the zero of these shifts is unsure by about that much, and those from the blank were mostly more negative than the measured ones. This layer's mean shift is negative from the blank and positive from the stack with no layer, so the calculation doesn't show which way it moves a threshold.", "threshold_shift_of_all_cells_V": {"mean": -0.154, "standard_error": 0.07, "cells": 122, "mean_from_the_stack_with_no_layer": 0.121}, "r2SCAN": {"vacuum_step_hafnia_less_silica_eV": -0.349, "slab_gap_eV": 1.244, "highest_filled_state_shares": {"Si": 0.0, "O": 0.92, "Hf": 0.07, "Mg": 0.0, "V": 0.0}, "lowest_empty_state_shares": {"Si": 0.0, "O": 0.28, "Hf": 0.01, "Mg": 0.0, "V": 0.71}, "threshold_shift_V": -1.055, "largest_force_left_eV_per_angstrom": 0.076, "dopants": {"Mg": {"effective_coordination_number": 4.01, "oxygen_bond_angstrom": 1.981, "share_of_its_oxygens_on_Si": 0.33, "share_of_its_oxygens_on_Hf": 0.44}, "V": {"effective_coordination_number": 3.82, "oxygen_bond_angstrom": 1.715, "share_of_its_oxygens_on_Si": 0.09, "share_of_its_oxygens_on_Hf": 0.64}}, "Si_O_Si_bridges": 46, "oxygens_on_one_Si": 4, "O_O_bonds": 0}, "structure_from_the_learned_potentials": {"cell_angstrom": [10.5, 10.5, 29.0], "elements": "Si O Si O O Si Si O Si O O O O Si O Si O O O O Si O Si O O Si Si Si O O O O Si O O Si O O O Si O O O Si O Si O O O O O O O Si Si O O O O O O O Si Si Si O Si O O Si O O O Hf O O O Hf Hf O Hf O O O O O O O O O O Hf O O O Hf O O O Hf O O O O O Hf O O O Hf O Hf O Hf Hf O Hf O O O O O Hf Hf O Hf Hf O O O Hf O Hf Hf O O Hf O O O Hf O Hf Hf O O O O Mg O O V O V O V O Mg O O O O O O O V V V O", "tags": "0000110001101111111110100001111010101101010011010100110011100000000011001221112122121221222111111121221122212212212212111222111122122112212221111111111111111111111111111", "positions_angstrom": [[4.75, 7.036, 8.424], [2.42, 5.132, 5.678], [0.911, 1.338, 5.943], [9.968, 1.146, 5.174], [8.137, 0.914, 12.192], [7.324, 5.658, 9.071], [4.015, 5.354, 6.056], [6.361, 6.863, 8.634], [9.177, 10.267, 5.607], [10.342, 8.078, 9.765], [5.602, 0.583, 12.06], [8.077, 5.046, 7.776], [1.925, 4.101, 12.264], [4.009, 0.784, 12.116], [6.362, 4.647, 9.917], [10.455, 8.354, 11.361], [3.114, 4.399, 9.99], [9.297, 7.449, 12.157], [4.244, 0.596, 8.886], [2.145, 9.01, 9.08], [1.782, 4.724, 9.145], [4.184, 5.686, 7.664], [2.931, 10.386, 9.588], [8.884, 2.545, 7.888], [4.571, 6.675, 5.267], [6.017, 2.934, 6.03], [1.333, 4.062, 6.271], [6.82, 1.418, 11.395], [1.271, 7.78, 12.155], [7.232, 5.525, 12.274], [3.438, 10.021, 11.166], [9.097, 10.41, 7.247], [0.448, 3.809, 11.593], [2.568, 8.235, 5.287], [3.659, 2.233, 11.468], [8.727, 3.839, 6.915], [0.023, 9.959, 11.64], [6.754, 1.21, 9.756], [7.56, 3.459, 5.826], [8.708, 5.942, 11.706], [10.188, 4.301, 6.278], [6.678, 2.966, 11.797], [1.618, 2.688, 5.437], [0.97, 7.788, 8.639], [1.517, 6.299, 8.834], [0.282, 0.855, 10.816], [4.386, 8.223, 7.363], [0.161, 2.204, 11.723], [6.209, 0.022, 7.282], [9.634, 0.824, 9.682], [0.701, 8.116, 7.105], [10.209, 9.089, 5.086], [0.523, 4.178, 10.015], [3.348, 3.826, 11.485], [6.171, 10.5, 5.652], [0.667, 1.459, 7.542], [8.529, 6.057, 10.1], [4.664, 4.606, 12.054], [4.123, 7.27, 9.856], [5.818, 1.536, 5.191], [7.659, 10.104, 5.077], [1.819, 3.884, 7.793], [4.148, 8.184, 5.741], [5.887, 1.155, 8.392], [1.2, 8.951, 5.8], [4.926, 4.071, 5.638], [9.696, 1.158, 8.133], [5.078, 9.391, 5.151], [7.536, 2.247, 14.722], [6.208, 4.476, 11.527], [1.77, 10.483, 5.812], [5.759, 2.565, 7.601], [2.677, 8.18, 17.29], [4.334, 2.452, 23.499], [0.334, 9.456, 21.911], [4.555, 4.131, 20.185], [6.833, 0.356, 20.205], [4.7, 9.844, 19.942], [7.0, 7.702, 22.396], [7.593, 2.418, 18.294], [4.336, 5.951, 23.498], [3.191, 0.703, 23.921], [10.217, 8.806, 14.917], [5.633, 7.7, 23.869], [0.479, 6.026, 17.667], [0.336, 5.954, 21.91], [5.584, 9.454, 21.912], [8.419, 6.25, 15.287], [0.381, 4.202, 23.865], [8.11, 2.452, 22.107], [8.112, 5.952, 22.105], [5.759, 2.7, 19.64], [4.248, 7.626, 19.654], [1.868, 0.314, 16.284], [7.151, 4.283, 20.299], [1.618, 8.69, 18.8], [9.353, 0.935, 19.849], [4.508, 9.267, 15.365], [8.44, 4.202, 23.918], [7.504, 6.08, 19.519], [5.581, 2.453, 21.912], [3.192, 7.703, 23.92], [3.412, 0.71, 13.589], [1.639, 7.205, 20.146], [0.331, 2.451, 21.908], [9.586, 2.451, 23.495], [3.19, 4.203, 23.923], [2.162, 8.267, 14.572], [5.632, 4.201, 23.868], [9.588, 9.451, 23.499], [2.682, 10.012, 19.644], [9.585, 5.951, 23.496], [0.384, 0.703, 23.868], [4.508, 7.513, 17.642], [1.749, 4.202, 22.395], [2.862, 9.453, 22.108], [10.475, 0.016, 16.426], [5.584, 5.952, 21.911], [1.881, 4.507, 20.298], [10.058, 4.048, 16.109], [5.224, 3.273, 17.745], [8.442, 0.704, 23.923], [4.336, 9.452, 23.497], [6.999, 0.702, 22.397], [5.285, 9.367, 18.06], [8.284, 9.661, 19.537], [6.407, 9.788, 16.344], [10.378, 9.42, 18.149], [2.859, 2.453, 22.11], [2.863, 5.951, 22.108], [0.288, 5.585, 19.688], [5.632, 0.704, 23.87], [1.748, 0.702, 22.393], [3.538, 5.697, 20.054], [3.321, 3.01, 15.652], [8.111, 9.453, 22.115], [1.751, 7.702, 22.394], [3.415, 5.598, 18.022], [8.442, 7.699, 23.922], [0.383, 7.704, 23.867], [6.998, 4.202, 22.394], [6.195, 4.691, 15.782], [3.54, 1.058, 15.522], [4.233, 4.466, 16.595], [9.787, 4.795, 12.178], [10.066, 1.703, 17.404], [4.089, 6.445, 15.626], [4.484, 1.237, 19.668], [6.684, 2.667, 16.49], [9.834, 0.908, 14.655], [9.828, 3.797, 19.338], [9.925, 5.586, 16.368], [8.372, 5.624, 17.563], [9.243, 2.267, 18.791], [7.919, 9.953, 17.621], [3.852, 7.856, 14.641], [6.354, 7.684, 16.185], [3.302, 7.969, 11.38], [6.064, 6.128, 18.066], [5.46, 1.054, 16.166], [7.075, 7.989, 20.192], [0.438, 6.241, 14.825], [7.507, 10.07, 14.657], [9.302, 6.889, 19.704], [4.281, 7.648, 13.066], [7.088, 6.084, 16.331], [8.27, 0.956, 14.013], [0.62, 7.717, 14.076], [1.704, 0.898, 10.012]]}, "structure_after_r2SCAN": {"cell_angstrom": [10.5, 10.5, 29.0], "elements": "Si O Si O O Si Si O Si O O O O Si O Si O O O O Si O Si O O Si Si Si O O O O Si O O Si O O O Si O O O Si O Si O O O O O O O Si Si O O O O O O O Si Si Si O Si O O Si O O O Hf O O O Hf Hf O Hf O O O O O O O O O O Hf O O O Hf O O O Hf O O O O O Hf O O O Hf O Hf O Hf Hf O Hf O O O O O Hf Hf O Hf Hf O O O Hf O Hf Hf O O Hf O O O Hf O Hf Hf O O O O Mg O O V O V O V O Mg O O O O O O O V V V O", "tags": "0000110001101111111110100001111010101101010011010100110011100000000011001221112122121221222111111121221122212212212212111222111122122112212221111111111111111111111111111", "positions_angstrom": [[4.75, 7.036, 8.424], [2.42, 5.132, 5.678], [0.911, 1.338, 5.943], [9.968, 1.146, 5.174], [8.309, 0.806, 11.977], [7.328, 5.653, 9.076], [4.015, 5.354, 6.056], [6.361, 6.863, 8.634], [9.177, 10.267, 5.607], [10.325, 8.078, 9.735], [5.73, 0.523, 11.997], [8.077, 5.046, 7.776], [1.987, 4.041, 12.26], [4.134, 0.675, 12.098], [6.387, 4.622, 9.921], [10.486, 8.304, 11.334], [3.156, 4.315, 9.986], [9.35, 7.398, 12.132], [4.265, 0.607, 8.876], [2.15, 9.009, 9.06], [1.823, 4.711, 9.156], [4.184, 5.686, 7.664], [2.964, 10.367, 9.572], [8.884, 2.545, 7.888], [4.571, 6.675, 5.267], [6.017, 2.934, 6.03], [1.333, 4.062, 6.271], [6.94, 1.368, 11.339], [1.342, 7.668, 12.017], [7.279, 5.473, 12.275], [3.522, 9.966, 11.111], [9.097, 10.41, 7.247], [0.504, 3.764, 11.6], [2.568, 8.235, 5.287], [3.708, 2.14, 11.536], [8.727, 3.839, 6.915], [0.116, 9.902, 11.625], [6.809, 1.212, 9.704], [7.56, 3.459, 5.826], [8.75, 5.899, 11.704], [10.188, 4.301, 6.278], [6.81, 2.909, 11.782], [1.618, 2.688, 5.437], [0.97, 7.788, 8.639], [1.527, 6.293, 8.856], [0.332, 0.816, 10.811], [4.386, 8.223, 7.363], [0.214, 2.158, 11.732], [6.209, 0.022, 7.282], [9.69, 0.798, 9.672], [0.701, 8.116, 7.105], [10.209, 9.089, 5.086], [0.576, 4.143, 10.026], [3.402, 3.735, 11.483], [6.171, 10.5, 5.652], [0.667, 1.459, 7.542], [8.541, 6.035, 10.1], [4.731, 4.491, 12.053], [4.102, 7.241, 9.833], [5.818, 1.536, 5.191], [7.659, 10.104, 5.077], [1.819, 3.884, 7.793], [4.148, 8.184, 5.741], [5.887, 1.155, 8.392], [1.2, 8.951, 5.8], [4.926, 4.071, 5.638], [9.696, 1.158, 8.133], [5.078, 9.391, 5.151], [8.032, 1.896, 14.564], [6.277, 4.407, 11.528], [1.77, 10.483, 5.812], [5.759, 2.565, 7.601], [3.138, 7.775, 16.953], [4.801, 1.984, 23.115], [0.801, 8.988, 21.527], [4.948, 3.672, 19.839], [7.323, -0.178, 19.838], [5.271, 9.395, 19.565], [7.467, 7.234, 22.012], [8.026, 1.963, 18.014], [4.804, 5.483, 23.114], [3.658, 0.235, 23.537], [10.495, 8.36, 14.939], [6.1, 7.233, 23.485], [0.934, 5.479, 17.272], [0.803, 5.486, 21.527], [6.052, 8.987, 21.529], [8.897, 5.802, 14.892], [0.848, 3.734, 23.482], [8.577, 1.984, 21.724], [8.58, 5.485, 21.722], [6.189, 2.289, 19.288], [4.7, 7.228, 19.284], [2.205, -0.154, 16.246], [7.57, 3.862, 19.914], [2.142, 8.352, 18.498], [9.764, 0.506, 19.579], [4.913, 8.871, 15.164], [8.908, 3.735, 23.535], [7.986, 5.63, 19.112], [6.049, 1.986, 21.528], [3.66, 7.235, 23.536], [3.619, 0.393, 13.571], [2.113, 6.803, 19.772], [0.798, 1.983, 21.524], [10.053, 1.983, 23.112], [3.657, 3.735, 23.54], [2.476, 8.056, 14.323], [6.099, 3.733, 23.484], [10.056, 8.984, 23.115], [3.216, 9.638, 19.354], [10.052, 5.483, 23.112], [0.851, 0.236, 23.484], [4.967, 7.103, 17.278], [2.216, 3.735, 22.011], [3.33, 8.985, 21.725], [10.777, -0.361, 16.3], [6.052, 5.484, 21.527], [2.33, 4.096, 19.892], [10.522, 3.571, 15.611], [5.716, 2.974, 17.4], [8.91, 0.236, 23.539], [4.803, 8.985, 23.114], [7.466, 0.235, 22.014], [5.873, 8.879, 17.712], [8.839, 9.146, 19.19], [6.907, 9.378, 16.01], [10.813, 9.042, 18.055], [3.327, 1.985, 21.726], [3.33, 5.484, 21.725], [0.748, 5.186, 19.317], [6.1, 0.236, 23.486], [2.216, 0.234, 22.01], [3.996, 5.278, 19.7], [3.691, 2.548, 15.508], [8.578, 8.985, 21.731], [2.218, 7.234, 22.011], [3.903, 5.207, 17.669], [8.909, 7.232, 23.538], [0.85, 7.236, 23.483], [7.465, 3.734, 22.011], [6.586, 4.34, 15.353], [3.898, 0.61, 15.5], [4.661, 4.076, 16.238], [9.833, 4.75, 12.154], [10.515, 1.397, 17.199], [4.465, 6.077, 15.258], [5.051, 0.754, 19.05], [7.112, 2.25, 16.239], [10.253, 0.45, 14.428], [10.171, 3.459, 19.114], [10.354, 5.085, 15.987], [8.808, 5.096, 17.145], [9.655, 1.88, 18.585], [8.511, 9.546, 17.199], [4.161, 7.543, 14.402], [6.836, 7.278, 15.741], [3.334, 7.943, 11.355], [6.554, 5.748, 17.657], [5.906, 0.622, 15.926], [7.522, 7.521, 19.809], [0.923, 5.88, 14.515], [7.871, 9.737, 14.25], [9.763, 6.528, 19.253], [4.553, 7.449, 12.814], [7.54, 5.673, 15.919], [8.702, 0.632, 13.758], [0.935, 7.436, 13.953], [1.755, 0.882, 10.017]]}, "run_times": ["melt and quench of 2 cells with the learned potential PET-MAD, 64 runs (169 atoms): 4,422 to 5,879 s each on 4 vCPUs (AMD EPYC).", "r²SCAN relaxation, 128 runs (169 atoms): 109 to 1,428 s each on 16 vCPUs (AMD EPYC, Intel Xeon).", "HSE06 single point, 4 runs (169 atoms): 686 to 1,022 s each on 16 vCPUs (AMD EPYC)."]}